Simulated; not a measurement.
{"formula": "NbCoNiRh", "space_group": "Pmmm", "property": "optical response and colour of a metal", "method": {"name": "r²SCAN", "program": "dft", "known_error": "In our tests on 21 metals, its reflectance near 633 nm missed the measured one by 4 percentage points in the median, but by 19 to 28 in copper, TiN and AuAl₂, and in an earlier test by 38 in VN."}, "notes": ["The spectrum is that of independent particles, without local fields or spin–orbit coupling. The free electrons' damping isn't calculated, but taken as 0.1 eV. The transitions between bands are smeared by 0.1 eV, and their lifetimes, which would smooth peaks and dips, are left out.", "A reflectance is a flat surface's at normal incidence, and the colour is that of its mirror reflection in daylight. They and ε are means over polarisations. The film is free-standing and has that mean ε, and the sunlight is AM1.5G. The sphere is far smaller than the wavelength, and a value for a range is a mean over photon energy.", "These are the figures of the magnetic order that is given, and can change much with that order. The plasma energy and colour can be far off if the moments are false.", "The lowest plasmon is taken as the first energy at which ε₁ rises through zero with an ε₂ under 2, or under 5 if that zero is sharp. The strongest peak of energy loss can lie far higher. Over 8 eV ε₁ often grazes zero, so the plasmon can be many eV wide, and another zero could have counted. Its energy hasn't been tested against measurement.", "The remaining notes are on the crystal's structure and ground state.", "r²SCAN puts the magnetic metals Cr, Fe and Co too low in energy beside many of their compounds, so one that has been made can seem unstable, most of all where that element is among its competing phases.", "r²SCAN can give a metal moments that are too large, or that the real one lacks, and can choose the wrong order."], "values": {"unscreened_plasma_energy_of_free_electrons_eV": 3.76, "least_unscreened_plasma_energy_over_polarisations_eV": 3.42, "polarisation_of_plasmon_and_onset": "along c", "lowest_plasmon_eV": 9.49, "interband_onset_eV": null, "reflectance_percent": {"450 nm": 66, "550 nm": 65, "633 nm": 66, "650 nm": 66}, "permittivity_at_633_nm": {"ε1": 6.1, "ε2": 49}, "interband_ε2": {"0.5 eV": 23, "0.75 eV": 23, "1 eV": 26, "1.25 eV": 38, "1.5 eV": 48, "2 eV": 47, "3 eV": 31, "5 eV": 8.5}, "colour_CIELAB": {"L*": 85, "a*": 0, "b*": -1, "C*": 1}, "sunlight_absorbed_by_an_opaque_piece_percent": 37, "daylight_through_a_10_nm_film_percent": 8, "width_of_hyperbolic_range_eV": 0.0, "absorption_of_a_small_sphere_in_water_um2_per_um3": {"400 to 700 nm": 6.4, "700 to 1350 nm": 1.8}, "mean_interband_ε2_from_800_to_2500_nm": 31}, "structure": {"cell": {"a": 3.669, "b": 3.73, "c": 3.77}, "sites": [["Nb", "1a", 0, 0, 0], ["Co", "1f", 0.5, 0.5, 0], ["Ni", "1g", 0, 0.5, 0.5], ["Rh", "1d", 0.5, 0, 0.5]], "relaxed_in": "r²SCAN", "starting_structure": "a calculated one from the Alexandria database"}, "ground_state": {"method": "r²SCAN", "program": "dft", "energy_above_hull_meV_per_atom": 19, "magnetic_order": "ferromagnetic"}, "notes_on_the_results": {"notes": ["The free electrons' plasma energy is 3.76 eV (3.4 along a, 3.9 along b and 4.0 along c). The plasmon is given for light polarised along c, where the crystal conducts best. That polarisation's ε₁ first rises through zero at 0.57 eV, but with an ε₂ of 36 that is too damped to count as a plasmon. The lowest zero that is sharp, or has little loss, is the plasmon at 9.49 eV.", "Up to 8 eV, the mean ε₂ of the transitions between bands has a local peak of 60 at 1.8 eV. For light polarised along c, the ε₂ of the transitions between bands is already over 1 at 0.3 eV, the lowest energy that is looked at, so no onset is given. A clear window, in which it stays under 1 just above the plasmon, is looked for only where the plasmon lies under 5 eV.", "At 633 nm, by axis, ε is 10 + 53i along a, −1.4 + 47i along b and 9.7 + 47i along c. Depending on the polarisation, it reflects 66% along a, 67% along b and 64% along c, a contrast of 3 points.", "The absorption of a small sphere of it in water has no strong, clear peak between 0.5 and 5 eV, but rises to 50 μm² per μm³ by 5 eV. The sphere's plasmon needs ε₁ near −3.5 and a small ε₂.", "From 1.91 eV to 2.06 eV, ε₁ is negative for one polarisation and positive for another, and that is the widest of several such stretches. But to count as hyperbolic it has to be larger in size than ε₂ in both, and no such range is 0.05 eV wide. Within that stretch it comes nearest at 1.96 eV, where ε is 10 + 53i along a, −1.5 + 47i along b and 9.7 + 47i along c."]}, "run_times": {"this_property": ["r²SCAN single point with independent-particle optics (4 atoms, 4,056 k-points, 2,028-point k-mesh for the optics, 73 bands, k·p interpolation between the k-points, spin-polarised): 62 s on 16 vCPUs (AMD EPYC)."]}}